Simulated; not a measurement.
{"material": "amorphous AlGaO₃ on monolayer MoTe₂", "family": "amorphous insulators on monolayer channels", "design": {"channel": "MoTe2", "host": "Al", "guest": "Ga", "share": 0.5, "nitrogen": 0}, "what": "one periodic stack of amorphous AlGaO₃ and monolayer MoTe₂, with two interfaces", "formula": "Al34Ga34Mo12H8O106Te24", "method": "A stack is periodic, with one perfect trigonal prismatic sheet of 12 formula units between the two faces of a film of the insulator. The film was melted and quenched alone by the learned potential PET-MAD, with every mass set to 25 u, and four hydrogens on each face, which extra anions balance (two H₂O in an oxide). Restraints kept it within 21 Å, the anions apart, and each hydrogen on an anion near its face. That potential, with D3's dispersion, laid the sheet on the film and set the stack's height. Then r²SCAN+rVV10 relaxed its atoms for up to about eight steps at Γ, and r²SCAN at one other k-point lined up the sheet and the film's middle by the potentials at their atoms. The insulator's edges are medians over 6 cells of the glass alone, which PET-MAD quenched and r²SCAN relaxed. They are from PBE0 with 1/ε∞ of exact exchange, in one snapshot of PET-MAD's zero-point and 300 K vibrations. The sheet is cut from the 2H crystal, as r²SCAN+rVV10 relaxes that. Its edges are the free sheet's in HSE06, each moved as spin–orbit coupling moves r²SCAN's. The code is our DFT code, but for the crystal, the spin–orbit shifts and the glass's ε∞, which are VASP's.", "check_against_measurements": {"summary": "This method failed its check, against 20 barriers for holes by photoemission on MoS₂ and WS₂ of one or more layers. A change of insulator was 1.31 eV off (root mean square), where 0.5 was allowed and predicting no change gives 1.28. The values were 1.0 eV off, and the worst, one each of TiO₂ and ZnO, 2.5 eV. Three changes of channel on silica were 0.95 eV off, against 0.57. Six conduction edges by internal photoemission were from 0.4 eV too low to 1.4 eV too high. These figures are from before hydrogen was tethered to the anions in the melt. The channel's gap, which the barrier for electrons subtracts, is unchecked, as are the density, the permittivity and the bonds.", "properties": {}}, "caveats": ["The barriers rest on the dipoles of the film's faces, which the potential and the assumed amount of hydrogen set, and the standard errors leave that out. The potential feels no long-range field, and nothing keeps a film unpolarised. So a stack's barriers are for the film's middle, between faces whose own can differ by 2 eV. An insulator that is grown on a sheet may meet it quite differently, and its screening of the sheet's gap isn't included.", "A stack has a gap if r²SCAN gives it over 0.3 eV at its one k-point. The others are averaged in, and the mean is unsound if they are the majority.", "By our own rule, a cell is partly crystallised if its cations' strongest Bragg peak is over half a perfect crystal's. Glassy ones have 0.15 to 0.4 of it, and some lie between.", "The hybrid's gaps of these glasses can miss those of real films by about 2 eV either way. Silica's is 9.9 eV against a measured 8.9 (Afanas'ev and Stesmans, 2000).", "The quick quench leaves defects in some films, such as molecules of water, or silicon with under four anions."], "this_stack": {"electron_barrier_ev": 0.614, "hole_barrier_ev": 3.841, "r2scan_gap_at_one_k_point_ev": 1.524}, "mean_of_all_stacks": {"electron_barrier_ev": 0.5, "hole_barrier_ev": 3.954, "percent_with_a_gap": 100.0}, "partly_crystallised": false, "strongest_bragg_peak_of_the_cations": 0.185, "closest_pair_across_without_hydrogen": {"atoms": "Te–O", "angstrom": 2.99}, "hydrogens_on_no_anion": 0, "oxygens_with_two_or_more_hydrogens": 0, "quench_ps": 14.7, "structure_from_learned_potential": {"lattice_angstrom": [[12.271, 0.0, 0.0], [-6.135, 10.627, 0.0], [0.0, 0.0, 25.281]], "sites_fractional": [["Mo", 0.1506, 0.6458, 0.0695], ["Te", 0.8194, 0.3147, 0.9996], ["Te", 0.8166, 0.3124, 0.1405], ["Mo", 0.3169, 0.9787, 0.0682], ["Te", 0.9842, 0.6456, 0.998], ["Te", 0.9827, 0.6449, 0.1395], ["Mo", 0.1498, 0.1459, 0.0682], ["Te", 0.8166, 0.8111, 0.9973], ["Te", 0.8173, 0.8127, 0.141], ["Mo", 0.317, 0.4797, 0.0694], ["Te", 0.9821, 0.1455, 0.998], ["Te", 0.9811, 0.1425, 0.1389], ["Mo", 0.4839, 0.8124, 0.0704], ["Te", 0.1494, 0.4787, 0.9987], ["Te", 0.1508, 0.4789, 0.141], ["Mo", 0.4836, 0.3128, 0.0689], ["Te", 0.15, 0.9793, 0.9976], ["Te", 0.1508, 0.9798, 0.1392], ["Mo", 0.6508, 0.6461, 0.0696], ["Te", 0.3168, 0.3133, 0.9976], ["Te", 0.317, 0.3122, 0.1396], ["Mo", 0.8154, 0.9766, 0.0688], ["Te", 0.4846, 0.647, 0.999], ["Te", 0.4837, 0.6452, 0.1412], ["Mo", 0.6503, 0.1452, 0.0694], ["Te", 0.3177, 0.8113, 0.9982], ["Te", 0.3165, 0.8131, 0.1405], ["Mo", 0.8164, 0.4798, 0.0694], ["Te", 0.4835, 0.1457, 0.9976], ["Te", 0.4831, 0.1455, 0.1396], ["Mo", 0.9833, 0.8125, 0.0687], ["Te", 0.6505, 0.4796, 0.9979], ["Te", 0.6493, 0.4788, 0.1405], ["Mo", 0.9844, 0.3129, 0.0699], ["Te", 0.6487, 0.9771, 0.9987], ["Te", 0.6517, 0.9793, 0.141], ["Ga", 0.7359, 0.4051, 0.6371], ["O", 0.0845, 0.0088, 0.2595], ["Ga", 0.2188, 0.3405, 0.3085], ["O", 0.7446, 0.2171, 0.7914], ["O", 0.5917, 0.3778, 0.3407], ["O", 0.8837, 0.5002, 0.799], ["O", 0.4026, 0.204, 0.7793], ["O", 0.5782, 0.9783, 0.3157], ["Al", 0.2092, 0.9014, 0.3989], ["Ga", 0.7913, 0.8781, 0.4221], ["Al", 0.6697, 0.7072, 0.3152], ["O", 0.5006, 0.0639, 0.722], ["O", 0.7056, 0.1658, 0.9014], ["Al", 0.6048, 0.8755, 0.4827], ["O", 0.6203, 0.7925, 0.2714], ["O", 0.0035, 0.3951, 0.7363], ["Al", 0.4122, 0.9006, 0.3066], ["O", 0.2695, 0.9112, 0.7715], ["O", 0.315, 0.3585, 0.3728], ["O", 0.4156, 0.7665, 0.4943], ["O", 0.0937, 0.3112, 0.4521], ["Al", 0.0067, 0.5171, 0.6937], ["Ga", 0.3357, 0.5898, 0.5231], ["O", 0.448, 0.0079, 0.5926], ["O", 0.3507, 0.9068, 0.3689], ["O", 0.5336, 0.5898, 0.3483], ["O", 0.4, 0.7817, 0.8469], ["O", 0.5864, 0.2492, 0.6274], ["O", 0.3527, 0.5079, 0.4634], ["O", 0.9715, 0.2311, 0.5452], ["O", 0.9707, 0.7519, 0.8239], ["O", 0.8671, 0.0855, 0.6307], ["Al", 0.2834, 0.6588, 0.6539], ["Al", 0.9238, 0.1105, 0.4879], ["Al", 0.1845, 0.8204, 0.7133], ["Al", 0.7185, 0.9899, 0.5985], ["O", 0.736, 0.5671, 0.512], ["O", 0.7873, 0.8136, 0.7776], ["O", 0.2352, 0.1913, 0.4598], ["Al", 0.7225, 0.9544, 0.3052], ["O", 0.244, 0.82, 0.5571], ["Al", 0.4013, 0.0666, 0.7742], ["Ga", 0.3953, 0.5116, 0.8157], ["O", 0.7186, 0.1361, 0.5736], ["O", 0.7407, 0.2054, 0.6769], ["O", 0.4713, 0.4849, 0.7529], ["O", 0.3192, 0.9596, 0.2711], ["Al", 0.2802, 0.6355, 0.3283], ["O", 0.8449, 0.1727, 0.4503], ["O", 0.8439, 0.7092, 0.6258], ["O", 0.7345, 0.6101, 0.7235], ["O", 0.6929, 0.2303, 0.3904], ["Ga", 0.8417, 0.4901, 0.5139], ["O", 0.2881, 0.5182, 0.6717], ["O", 0.1373, 0.6389, 0.3384], ["O", 0.5554, 0.9521, 0.4346], ["Ga", 0.4648, 0.4157, 0.3311], ["Al", 0.704, 0.6195, 0.6563], ["Al", 0.8803, 0.1962, 0.6798], ["Al", 0.8272, 0.3045, 0.4402], ["O", 0.4569, 0.329, 0.5421], ["Ga", 0.5667, 0.7317, 0.5943], ["Ga", 0.4797, 0.6139, 0.415], ["O", 0.8452, 0.4777, 0.6933], ["O", 0.7511, 0.6313, 0.2981], ["Al", 0.7617, 0.4952, 0.7555], ["O", 0.1952, 0.9105, 0.6522], ["O", 0.6264, 0.3467, 0.7406], ["O", 0.9781, 0.852, 0.5365], ["O", 0.2285, 0.8045, 0.4478], ["O", 0.7292, 0.3553, 0.472], ["O", 0.7923, 0.0774, 0.3553], ["Ga", 0.1266, 0.0904, 0.3998], ["Ga", 0.3094, 0.8693, 0.8405], ["Ga", 0.2538, 0.6185, 0.8477], ["Ga", 0.1454, 0.409, 0.6259], ["Al", 0.6017, 0.1129, 0.6215], ["O", 0.331, 0.149, 0.6224], ["Ga", 0.0035, 0.0924, 0.2751], ["O", 0.7775, 0.9546, 0.4859], ["O", 0.5724, 0.6483, 0.657], ["O", 0.9855, 0.0081, 0.8], ["O", 0.9062, 0.5258, 0.3113], ["O", 0.0417, 0.3872, 0.8368], ["O", 0.4666, 0.2152, 0.442], ["Al", 0.023, 0.6534, 0.8031], ["O", 0.5356, 0.8232, 0.7443], ["Al", 0.7217, 0.5911, 0.4422], ["O", 0.965, 0.048, 0.425], ["Al", 0.2531, 0.2154, 0.6572], ["Ga", 0.8168, 0.9785, 0.7834], ["O", 0.007, 0.9827, 0.6221], ["Al", 0.2959, 0.9917, 0.5945], ["Ga", 0.6445, 0.0666, 0.3809], ["Al", 0.1274, 0.4043, 0.7776], ["O", 0.9923, 0.6474, 0.4944], ["O", 0.9347, 0.393, 0.4996], ["O", 0.1031, 0.9279, 0.4467], ["O", 0.9429, 0.3482, 0.3837], ["O", 0.079, 0.6598, 0.7353], ["Ga", 0.6146, 0.3196, 0.4122], ["O", 0.6292, 0.4692, 0.6244], ["Ga", 0.3821, 0.8167, 0.4244], ["O", 0.1774, 0.468, 0.3164], ["Al", 0.0336, 0.6857, 0.3132], ["Ga", 0.4299, 0.5086, 0.6849], ["Al", 0.1602, 0.7098, 0.5044], ["Al", 0.5085, 0.3642, 0.7852], ["Ga", 0.1154, 0.0073, 0.5125], ["Ga", 0.6583, 0.6422, 0.7824], ["O", 0.3686, 0.7511, 0.2825], ["O", 0.3109, 0.5256, 0.8855], ["O", 0.122, 0.5667, 0.6432], ["O", 0.6587, 0.5008, 0.8103], ["O", 0.1104, 0.2581, 0.2475], ["Al", 0.0849, 0.9546, 0.6729], ["O", 0.7734, 0.517, 0.3999], ["O", 0.0717, 0.7739, 0.2538], ["O", 0.4184, 0.3841, 0.8441], ["O", 0.4981, 0.599, 0.5476], ["O", 0.1801, 0.3021, 0.765], ["O", 0.5575, 0.511, 0.4452], ["Ga", 0.1631, 0.9496, 0.2988], ["O", 0.755, 0.8517, 0.3505], ["O", 0.4755, 0.03, 0.8278], ["O", 0.6117, 0.7588, 0.4432], ["Ga", 0.4889, 0.9077, 0.7024], ["Ga", 0.5561, 0.4969, 0.5196], ["O", 0.0288, 0.0839, 0.5298], ["O", 0.8332, 0.7519, 0.4335], ["O", 0.16, 0.1032, 0.7052], ["O", 0.206, 0.4367, 0.5575], ["Ga", 0.6428, 0.0877, 0.84], ["Ga", 0.0736, 0.1411, 0.7551], ["O", 0.3652, 0.3779, 0.2735], ["Al", 0.0089, 0.1305, 0.5943], ["O", 0.587, 0.8902, 0.5532], ["Ga", 0.0236, 0.4677, 0.3367], ["Ga", 0.2538, 0.3484, 0.4393], ["Al", 0.4798, 0.3069, 0.6132], ["O", 0.1384, 0.2475, 0.6311], ["Al", 0.9513, 0.8497, 0.7825], ["O", 0.2506, 0.9284, 0.8917], ["O", 0.3927, 0.7112, 0.6003], ["Al", 0.537, 0.8085, 0.8112], ["Ga", 0.9011, 0.3595, 0.8024], ["O", 0.3948, 0.3582, 0.6566], ["O", 0.9691, 0.3315, 0.6377], ["O", 0.3721, 0.6787, 0.387], ["O", 0.3174, 0.7951, 0.6895], ["O", 0.2775, 0.057, 0.531], ["Al", 0.3735, 0.2015, 0.4935], ["O", 0.0736, 0.1841, 0.3447], ["O", 0.0345, 0.8526, 0.7256], ["Ga", 0.9435, 0.1894, 0.3878], ["Al", 0.8832, 0.842, 0.5914], ["O", 0.7428, 0.8531, 0.5946], ["Ga", 0.651, 0.2147, 0.7314], ["O", 0.0803, 0.8173, 0.3528], ["O", 0.2736, 0.5459, 0.7859], ["O", 0.8358, 0.4237, 0.5811], ["Ga", 0.8672, 0.2899, 0.5696], ["O", 0.2276, 0.0464, 0.3629], ["Al", 0.7538, 0.5095, 0.3312], ["O", 0.1548, 0.6866, 0.8431], ["O", 0.8426, 0.0232, 0.258], ["Ga", 0.4126, 0.8538, 0.5598], ["O", 0.5453, 0.6702, 0.8235], ["O", 0.904, 0.1198, 0.7377], ["O", 0.6038, 0.9716, 0.6485], ["O", 0.1774, 0.5773, 0.5001], ["Ga", 0.9654, 0.7748, 0.4734], ["Al", 0.0853, 0.4032, 0.5056], ["O", 0.6822, 0.9594, 0.8259], ["H", 0.1706, 0.2576, 0.2229], ["H", 0.53, 0.7648, 0.2706], ["H", 0.0027, 0.7777, 0.2371], ["H", 0.2973, 0.9242, 0.2358], ["H", 0.6438, 0.182, 0.9175], ["H", 0.2405, 0.4432, 0.8939], ["H", 0.4637, 0.4104, 0.8771], ["H", 0.1603, 0.884, 0.8873]]}, "structure_after_r2scan": {"lattice_angstrom": [[12.271, 0.0, 0.0], [-6.135, 10.627, 0.0], [0.0, 0.0, 25.281]], "sites_fractional": [["Mo", 0.1567, 0.6185, 0.0717], ["Te", 0.8271, 0.2883, 0.0027], ["Te", 0.8225, 0.2832, 0.1443], ["Mo", 0.322, 0.9499, 0.0697], ["Te", 0.9878, 0.617, 0.0012], ["Te", 0.989, 0.6171, 0.1426], ["Mo", 0.1567, 0.1175, 0.0702], ["Te", 0.821, 0.7822, 0.0003], ["Te", 0.8224, 0.7844, 0.1441], ["Mo", 0.3233, 0.452, 0.0721], ["Te", 0.9871, 0.1169, 0.0007], ["Te", 0.9875, 0.1125, 0.141], ["Mo", 0.4893, 0.7852, 0.0718], ["Te", 0.1548, 0.4498, 0.0021], ["Te", 0.1573, 0.4534, 0.1436], ["Mo", 0.49, 0.2863, 0.0715], ["Te", 0.1532, 0.9492, 1.0], ["Te", 0.1584, 0.9526, 0.1413], ["Mo", 0.657, 0.6169, 0.0728], ["Te", 0.3238, 0.2867, 0.9999], ["Te", 0.322, 0.2834, 0.142], ["Mo", 0.8189, 0.9473, 0.0713], ["Te", 0.4917, 0.6185, 0.0015], ["Te", 0.4894, 0.6182, 0.1436], ["Mo", 0.6582, 0.1178, 0.0715], ["Te", 0.3226, 0.7829, 0.9994], ["Te", 0.3226, 0.7861, 0.1423], ["Mo", 0.8209, 0.4504, 0.0731], ["Te", 0.4906, 0.1192, 0.0004], ["Te", 0.4892, 0.1171, 0.1412], ["Mo", 0.988, 0.7847, 0.0719], ["Te", 0.6572, 0.4518, 0.0008], ["Te", 0.6542, 0.4498, 0.1445], ["Mo", 0.9902, 0.2846, 0.0731], ["Te", 0.6547, 0.9504, 0.9997], ["Te", 0.6557, 0.9509, 0.1433], ["Ga", 0.7353, 0.4127, 0.6343], ["O", 0.0794, 0.0076, 0.2611], ["Ga", 0.2251, 0.3443, 0.3081], ["O", 0.7429, 0.2225, 0.7888], ["O", 0.601, 0.3881, 0.3494], ["O", 0.8804, 0.5053, 0.7972], ["O", 0.4007, 0.2106, 0.7768], ["O", 0.5788, 0.9766, 0.3168], ["Al", 0.2124, 0.9098, 0.3992], ["Ga", 0.7881, 0.8918, 0.4182], ["Al", 0.6685, 0.7043, 0.3108], ["O", 0.4974, 0.0701, 0.7189], ["O", 0.7108, 0.1785, 0.898], ["Al", 0.6021, 0.8808, 0.4832], ["O", 0.6214, 0.796, 0.2702], ["O", 0.0021, 0.404, 0.7355], ["Al", 0.4121, 0.9032, 0.3063], ["O", 0.2673, 0.918, 0.7696], ["O", 0.3196, 0.3644, 0.3734], ["O", 0.4122, 0.7676, 0.4952], ["O", 0.0966, 0.3244, 0.4499], ["Al", 0.0045, 0.5252, 0.6935], ["Ga", 0.3332, 0.5939, 0.5224], ["O", 0.4459, 0.0123, 0.5931], ["O", 0.3513, 0.9102, 0.3688], ["O", 0.533, 0.5959, 0.3473], ["O", 0.3963, 0.7897, 0.8442], ["O", 0.5853, 0.2561, 0.6256], ["O", 0.3565, 0.5143, 0.4638], ["O", 0.9713, 0.2402, 0.5436], ["O", 0.9593, 0.7527, 0.8218], ["O", 0.8647, 0.0915, 0.6288], ["Al", 0.2803, 0.6636, 0.6536], ["Al", 0.9196, 0.1146, 0.4881], ["Al", 0.1822, 0.8265, 0.7126], ["Al", 0.7157, 0.9939, 0.5977], ["O", 0.7361, 0.5695, 0.5105], ["O", 0.7828, 0.8201, 0.7755], ["O", 0.2357, 0.1993, 0.4602], ["Al", 0.7212, 0.9507, 0.3067], ["O", 0.2421, 0.8247, 0.5578], ["Al", 0.3987, 0.0728, 0.7719], ["Ga", 0.3947, 0.521, 0.8185], ["O", 0.7151, 0.1401, 0.5725], ["O", 0.7378, 0.2111, 0.6753], ["O", 0.468, 0.4921, 0.7537], ["O", 0.323, 0.9684, 0.2732], ["Al", 0.2795, 0.6374, 0.3287], ["O", 0.8486, 0.1831, 0.4502], ["O", 0.8422, 0.7153, 0.6259], ["O", 0.7317, 0.6162, 0.7229], ["O", 0.6859, 0.2215, 0.3892], ["Ga", 0.8445, 0.4977, 0.5094], ["O", 0.2847, 0.5235, 0.6719], ["O", 0.1359, 0.6377, 0.3414], ["O", 0.5462, 0.9576, 0.4388], ["Ga", 0.4721, 0.4236, 0.3329], ["Al", 0.7016, 0.6261, 0.6559], ["Al", 0.8765, 0.2009, 0.6783], ["Al", 0.828, 0.3101, 0.4348], ["O", 0.4567, 0.3358, 0.5412], ["Ga", 0.5642, 0.7361, 0.5941], ["Ga", 0.4811, 0.621, 0.414], ["O", 0.8428, 0.484, 0.6912], ["O", 0.7329, 0.615, 0.2906], ["Al", 0.7583, 0.5006, 0.7542], ["O", 0.1926, 0.9161, 0.6518], ["O", 0.6237, 0.3524, 0.7389], ["O", 0.9812, 0.8564, 0.5375], ["O", 0.2297, 0.8139, 0.449], ["O", 0.7372, 0.3789, 0.4586], ["O", 0.7817, 0.0499, 0.367], ["Ga", 0.1284, 0.0962, 0.3998], ["Ga", 0.3083, 0.8786, 0.8393], ["Ga", 0.2495, 0.6269, 0.8476], ["Ga", 0.1425, 0.4145, 0.6253], ["Al", 0.5996, 0.1188, 0.6212], ["O", 0.3313, 0.1565, 0.6229], ["Ga", 0.0052, 0.0973, 0.275], ["O", 0.7732, 0.9635, 0.4857], ["O", 0.5692, 0.6534, 0.6569], ["O", 0.9811, 0.014, 0.7988], ["O", 0.9075, 0.525, 0.3092], ["O", 0.0394, 0.3947, 0.8354], ["O", 0.4596, 0.1991, 0.4467], ["Al", 0.0183, 0.6591, 0.803], ["O", 0.5309, 0.8263, 0.743], ["Al", 0.7283, 0.6049, 0.4404], ["O", 0.9679, 0.0566, 0.4263], ["Al", 0.2529, 0.2228, 0.6576], ["Ga", 0.8131, 0.9843, 0.7824], ["O", 0.0039, 0.9885, 0.622], ["Al", 0.2942, 0.997, 0.595], ["Ga", 0.637, 0.0578, 0.3828], ["Al", 0.1258, 0.4117, 0.7767], ["O", 0.9927, 0.6563, 0.4931], ["O", 0.9311, 0.3999, 0.4953], ["O", 0.1042, 0.9368, 0.4467], ["O", 0.9348, 0.3404, 0.3766], ["O", 0.0763, 0.6669, 0.7351], ["Ga", 0.5984, 0.2996, 0.4117], ["O", 0.6277, 0.4763, 0.6234], ["Ga", 0.3784, 0.8185, 0.4251], ["O", 0.1798, 0.4696, 0.3158], ["Al", 0.0326, 0.6862, 0.3168], ["Ga", 0.4271, 0.5152, 0.6858], ["Al", 0.1587, 0.7165, 0.5047], ["Al", 0.5049, 0.3705, 0.7841], ["Ga", 0.1118, 0.0118, 0.513], ["Ga", 0.656, 0.6481, 0.7825], ["O", 0.3678, 0.7532, 0.2835], ["O", 0.317, 0.5466, 0.8866], ["O", 0.1187, 0.5724, 0.6427], ["O", 0.6557, 0.5054, 0.8087], ["O", 0.1184, 0.2609, 0.248], ["Al", 0.0824, 0.9602, 0.6723], ["O", 0.8144, 0.5789, 0.394], ["O", 0.0743, 0.7758, 0.2575], ["O", 0.412, 0.3879, 0.8416], ["O", 0.5003, 0.6055, 0.5466], ["O", 0.1744, 0.308, 0.7607], ["O", 0.5631, 0.522, 0.4433], ["Ga", 0.1605, 0.9483, 0.2985], ["O", 0.7632, 0.845, 0.3464], ["O", 0.4753, 0.0374, 0.8244], ["O", 0.6085, 0.773, 0.4384], ["Ga", 0.4862, 0.9129, 0.7014], ["Ga", 0.5582, 0.5043, 0.5178], ["O", 0.0254, 0.089, 0.5299], ["O", 0.8254, 0.7707, 0.4436], ["O", 0.1584, 0.1086, 0.7047], ["O", 0.2031, 0.4426, 0.5569], ["Ga", 0.641, 0.0956, 0.8388], ["Ga", 0.0698, 0.1462, 0.7536], ["O", 0.3733, 0.3793, 0.2751], ["Al", 0.0077, 0.1364, 0.5942], ["O", 0.584, 0.8938, 0.5536], ["Ga", 0.0244, 0.4673, 0.3332], ["Ga", 0.2546, 0.3563, 0.4388], ["Al", 0.4787, 0.3146, 0.6126], ["O", 0.1374, 0.2536, 0.6306], ["Al", 0.9461, 0.8551, 0.7813], ["O", 0.2566, 0.9525, 0.8862], ["O", 0.3908, 0.7154, 0.6007], ["Al", 0.5343, 0.8154, 0.8102], ["Ga", 0.8978, 0.365, 0.8018], ["O", 0.3941, 0.3661, 0.6564], ["O", 0.9661, 0.3359, 0.6363], ["O", 0.3682, 0.68, 0.3882], ["O", 0.3143, 0.8006, 0.6885], ["O", 0.2728, 0.0618, 0.5326], ["Al", 0.3683, 0.2043, 0.4954], ["O", 0.0757, 0.1885, 0.3454], ["O", 0.0314, 0.8591, 0.7251], ["Ga", 0.9419, 0.188, 0.3875], ["Al", 0.8824, 0.847, 0.5906], ["O", 0.7412, 0.8577, 0.5942], ["Ga", 0.648, 0.2206, 0.7298], ["O", 0.0832, 0.821, 0.3547], ["O", 0.2717, 0.5515, 0.7871], ["O", 0.8286, 0.4247, 0.5767], ["Ga", 0.8637, 0.2935, 0.5683], ["O", 0.2284, 0.0516, 0.3627], ["Al", 0.7611, 0.519, 0.3315], ["O", 0.1508, 0.6951, 0.8429], ["O", 0.8443, 0.0437, 0.2641], ["Ga", 0.4099, 0.8578, 0.5602], ["O", 0.5445, 0.6785, 0.8232], ["O", 0.9001, 0.1243, 0.7357], ["O", 0.6033, 0.9776, 0.6482], ["O", 0.1744, 0.583, 0.4996], ["Ga", 0.9654, 0.7836, 0.4718], ["Al", 0.0821, 0.4094, 0.504], ["O", 0.6792, 0.9664, 0.8238], ["H", 0.1756, 0.258, 0.2222], ["H", 0.5317, 0.7695, 0.2673], ["H", 0.0096, 0.7701, 0.2342], ["H", 0.3169, 0.9606, 0.2351], ["H", 0.6506, 0.1893, 0.9187], ["H", 0.2561, 0.4757, 0.9075], ["H", 0.4103, 0.3654, 0.8782], ["H", 0.1657, 0.9068, 0.8868]]}, "definitions": "The barrier for holes is the channel's valence edge less the insulator's, and that for electrons is the insulator's conduction edge less the channel's. By our own rule, the glass's valence edge passes over one filled level for every 20 anions, which in oxides usually puts it 0.2 to 0.7 eV under the highest, and with nitrogen can put it further. Its conduction edge passes over up to as many empty levels that are spread over fewer than ten atoms.", "run_times": ["r²SCAN and HSE06 on the channel in our DFT code, 2 runs (3 to 12 atoms): 17 to 235 s each on 16 vCPUs (AMD EPYC, Intel Xeon).", "melt, quench and vibrations of the glass with PET-MAD, 6 runs (125 atoms): 2,563 to 3,198 s each on 4 vCPUs (AMD EPYC).", "r²SCAN relaxation of the glass in our DFT code, 6 runs (125 atoms): 83 to 258 s each on 16 vCPUs (AMD EPYC).", "levels of the glass in our DFT code, once with HSE06 and twice with dielectric-dependent PBE0, 6 runs (125 atoms): 264 to 330 s each on 16 vCPUs (AMD EPYC).", "melt and quench of the film with PET-MAD, 16 runs (182 atoms): 2,465 to 5,825 s each on 4 vCPUs (AMD EPYC).", "relaxation of the sheet on the film with PET-MAD and D3, 16 runs (218 atoms): 410 to 1,453 s each on 4 vCPUs (AMD EPYC).", "r²SCAN+rVV10 relaxation of the stack in our DFT code, 16 runs (218 atoms): 96 to 310 s each on 16 vCPUs (AMD EPYC, Intel Xeon)."]}